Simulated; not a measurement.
{"formula": "Na2LaHoTe4", "space_group": "P2/m", "property": "relaxed structure and formation energy", "method": {"name": "r²SCAN+rVV10", "program": "our DFT code"}, "notes": ["A learned potential took the relaxation's first steps, and DFT finished it. No distortion of lower symmetry was looked for, except any that an order of spins or orbitals brings, so the crystal may be unstable against one.", "The values with spin–orbit coupling rest on a further run, with no atom moved. All the others leave it out. In our tests on six compounds, our DFT code and VASP differed by 0.01 eV per atom on average in the coupling's effect on the formation energy.", "The hull is built from a list of measured and predicted phases of these elements, in the same method. Most of those were relaxed by a learned potential and then loosely by DFT, which in a few left the potential's cell as it was.", "A label such as Na1 counts that element's sites, in the structure's order.", "The formation energy is relative to bcc Na, double hcp La, hcp Ho (taken without spin, though weak 5d moments would lower that metal by about 20 meV per atom in r²SCAN with 4f frozen) and trigonal Te.", "Our list of phases has no other structure of this formula, so none was compared.", "Ho is calculated as trivalent, with its 4f electrons held in the core, so their moment and levels are left out. Its PAW file is pslibrary's, regenerated with an added f projector that was set by agreement with VASP.", "Holding 4f in the core leaves false steps in formation energy from one lanthanide to the next. The energy above the hull mostly cancels these steps. A frozen 4f shell overstates the lanthanides' contraction. In our r²SCAN tests against measured cells, insulators' volumes were typically 2% too large with Pr or Nd and 1 to 2% too small with Dy to Tm, against 0.5% too large with Y, La or Lu.", "The gap in r²SCAN+rVV10 is typically 20 to 30% too narrow, by our tests.", "With spin–orbit coupling a gap in r²SCAN+rVV10 is usually too narrow, so it needn't be nearer the real one than the gap without.", "Its values with spin–orbit coupling are our DFT code's without it, plus the changes that VASP finds in r²SCAN, since our DFT code can't add it with our PAW files that hold 4f electrons in the core."], "structure": {"cell": {"a": 7.79, "b": 4.489, "c": 7.856, "beta": 109.24}, "sites": [["Na", "1a", 0, 0, 0], ["Na", "1e", 0.5, 0.5, 0], ["La", "1f", 0, 0.5, 0.5], ["Ho", "1g", 0.5, 0, 0.5], ["Te", "2m", 0.2595, 0, 0.743], ["Te", "2n", 0.2655, 0.5, 0.2634]], "relaxed_in": "r²SCAN+rVV10", "before_relaxation": {"source": "a calculated one from the Alexandria database", "space_group": "P2/m", "cell": {"a": 7.849, "b": 4.527, "c": 7.986, "beta": 109.06}, "sites": [["Na", "1a", 0, 0, 0], ["Na", "1e", 0.5, 0.5, 0], ["La", "1f", 0, 0.5, 0.5], ["Ho", "1g", 0.5, 0, 0.5], ["Te", "2m", 0.2574, 0, 0.7387], ["Te", "2n", 0.2663, 0.5, 0.2669]]}}, "values": {"formation_energy_eV_per_atom": -1.594, "energy_above_hull_meV_per_atom": 9, "band_gap_eV": 1.6, "gap_is_direct": false, "least_direct_gap_eV": 1.62, "density_g_per_cm3": 5.51, "volume_Å3_per_atom": 32.42, "magnetic_order_without_4f_moments": "none", "formation_energy_with_spin_orbit_eV_per_atom": -1.581, "band_gap_with_spin_orbit_eV": 1.34, "least_direct_gap_with_spin_orbit_eV": 1.35, "dimensions_of_bonding": 3, "is_polar": false, "nearest_neighbours_Å": {"Ho–Te": 3.08, "Na–Te": 3.18, "La–Te": 3.2}, "neighbours": {"Na1": "6 Te (4 at 3.28 and 2 at 3.29 Å) [NaTe₆ octahedron, angles 86 to 94°]", "Na2": "6 Te at 3.18 Å [NaTe₆ octahedron, angles 86 to 94°]", "La": "6 Te at 3.20 Å [LaTe₆ octahedron, angles 87 to 93°]", "Ho": "6 Te (2 at 3.08 and 4 at 3.10 Å) [HoTe₆ octahedron]", "Te1": "1 Ho at 3.08 Å, 3 Na (2 at 3.18 and 1 at 3.29 Å) and 2 La at 3.20 Å", "Te2": "2 Ho at 3.10 Å, 3 Na (1 at 3.18 and 2 at 3.28 Å) and 1 La at 3.20 Å"}, "lowest_mixture_of_other_formulas": [{"formula": "NaHoTe2", "space_group": "R-3m", "share_of_atoms": 0.5, "formation_energy_eV_per_atom": -1.561, "structure_is_by_analogy": true}, {"formula": "NaLaTe2", "space_group": "R-3m", "share_of_atoms": 0.5, "formation_energy_eV_per_atom": -1.645, "structure_is_by_analogy": true}], "energy_above_that_mixture_meV_per_atom": 9}, "notes_on_the_results": {"notes": ["Through its 6 Te, Na1 shares edges with 6 Na, 4 La and 2 Ho, and corners with 6 Ho. Through its 6 Te, Na2 shares edges with 6 Na, 2 La and 4 Ho, and corners with 6 La. Through its 6 Te, La shares edges with 6 Na, 2 La and 4 Ho, and corners with 6 Na. Through its 6 Te, Ho shares edges with 6 Na, 4 La and 2 Ho, and corners with 6 Na.", "No moments survive from a start with parallel spins.", "The band gap is indirect, from Γ to the zone-boundary point k = (0.5, 0.5, −0.5). The least direct gap lies at Γ. Here k is in the reciprocal axes of the conventional cell.", "In VASP's r²SCAN, the gap with spin–orbit coupling is 1.37 eV, against 1.63 eV without it. Its band edges weren't searched for again with spin–orbit coupling, so its gap with that may be too wide."], "on_the_method": {"known_error": "On compounds with a large volume per atom in our tests, it missed measured formation enthalpies by 0.06 eV per atom and volumes by 1.7% on average. Its competing phases and elements may have used any of our builds. Put on one zero, their energies agreed within 0.13 meV per atom in nine of ten, but about one magnetic run in fifty ended in another state."}}, "run_times": {"relaxation_and_ground_state": ["The learned potential PET-OMat, first guess at the structure, which DFT may not use (8 atoms): 7 s on 4 vCPUs (AMD EPYC).", "Our DFT code, r²SCAN+rVV10 single point, 2 runs (8 atoms): 14 s (32 k-points, spin-polarised) and 34 s (144 k-points) on 4 vCPUs (Intel Xeon).", "Our DFT code, r²SCAN+rVV10 relaxation (8 atoms, 32 k-points, 5 steps): 26 s on 4 vCPUs (Intel Xeon).", "Our DFT code, r²SCAN+rVV10 single point with band energies (8 atoms, 32 k-points, bands at 94 k-points): 10 s on 16 vCPUs (Intel Xeon).", "Our DFT code, r²SCAN+rVV10 single point with band energies (8 atoms, 32 k-points, bands at 25 k-points): 26 s on 4 vCPUs (Intel Xeon)."]}}